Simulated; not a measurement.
{"formula": "InBr3", "space_group": "R-3", "property": "refractive index and optical absorption", "method": {"name": "r²SCAN+rVV10 by independent particles, moved to HSE06's gap, without excitons, local fields, phonons or spin–orbit coupling", "program": "dft", "known_error": "In our tests on 54 crystals with direct gaps over 1.2 eV, it missed the refractive index measured below the gap by 3% on average, while Abbe numbers were about a quarter too high, and absorption near the edge was often only half the measured."}, "notes": ["Local fields would lower the index and the absorption most for light polarised perpendicular to its layers. In our tests on four layered semiconductors, that index less the one within the layers was 0.2 to 0.6 too high, so a large birefringence may be half the real one, and a small one many times too small or of the wrong sign.", "The onsets share the error of HSE06's gap. In our tests on 31 oxides and halides of Zn, Cd, Ga, In, Ge, Sn or Sb, HSE06's gap was nearly always narrower than the measured one, by 0.55 eV on average.", "The remaining notes are on the crystal's structure and ground state.", "The gap of a halide in r²SCAN+rVV10 is typically 25 to 35% too narrow, by our tests."], "caution": "Some of these results are doubtful; see the notes after them.", "structure": {"cell": {"a": 6.721, "c": 18.9}, "sites": [["In", "6c", 0, 0, 0.1662], ["Br", "18f", 0.0011, 0.3467, 0.418]], "relaxed_in": "r²SCAN+rVV10", "starting_structure": "a calculated one from the Open Quantum Materials Database"}, "values": {"refractive_index_at_long_wavelengths": 2.01, "electronic_permittivity": 4.03, "refractive_index_at_589_nm": 2.07, "refractive_index_at_589_nm_by_polarisation": {"across c": 2.08, "along c": 2.06}, "birefringence_at_long_wavelengths": 0.022, "birefringence_at_589_nm": 0.024, "abbe_number": 20, "onset_of_direct_absorption_at_1_per_μm_eV": 3.89, "onset_above_band_gap_eV": 0.09, "onset_of_direct_absorption_at_10_per_μm_eV": 4.22, "direct_absorption_at_589_nm_per_μm": 0, "efficiency_of_an_ideal_solar_cell_0.5_μm_thick_by_direct_absorption_percent": 0.1}, "ground_state": {"method": "r²SCAN+rVV10", "program": "dft", "energy_above_hull_meV_per_atom": 0, "magnetic_order": "none"}, "notes_on_the_results": {"notes": ["Every transition is moved up by 0.64 eV, which makes the least direct gap 3.85 eV, as in HSE06. The band gap in HSE06 is 3.81 eV, and without phonons nothing is absorbed between the two.", "The transition across r²SCAN+rVV10's least direct gap, at Γ, is allowed: its Kane energy 2|p|²/m is 2.12 eV, as a mean over polarisations (0.00 across c and 6.4 along c). Another strong transition lies only 0.08 eV higher, and isn't counted.", "The polarisations' onsets lie close together: their spread, from where one reaches 1 per μm to where all do, is 0.05 eV.", "Up to 11 eV, the mean ε₂, smoothed by 0.1 eV, has peaks of 3.1 at 4.9 eV, 3.5 at 6.1 eV, 6.3 at 7.4 eV and 6.5 at 7.9 eV.", "Spin–orbit coupling, which is left out, narrows the least direct gap by 0.15 eV, and may move the onsets by as much."]}, "run_times": {"this_property": ["HSE06 single point with band energies (8 atoms, 25 k-points, bands at 5 k-points): 14 s on 16 vCPUs (Intel Xeon).", "r²SCAN+rVV10 single point with independent-particle optics (8 atoms, 81 k-points, 78 bands, k·p interpolation between the k-points): 47 s on 4 vCPUs (Intel Xeon).", "r²SCAN+rVV10 single point with independent-particle optics (8 atoms, 81 k-points, 1 k-point for the optics, 19 empty bands): 32 s on 4 vCPUs (Intel Xeon).", "Together these used 9.0 vCPU-minutes."]}}